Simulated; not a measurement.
{"formula": "AgCuF6", "space_group": "R-3", "property": "relaxed structure and formation energy", "method": {"name": "r²SCAN", "program": "dft", "known_error": "On oxides and halides in our tests, it missed measured formation enthalpies by 0.07 eV per atom and volumes by 1% on average. Its competing phases and elements may have used any of our builds. Put on one zero, their energies agreed within 0.13 meV per atom in nine of ten, but about one magnetic run in fifty ended in another state."}, "notes": ["The hull is built from a list of measured and predicted phases of these elements, in the same method. Most of those were relaxed by a learned potential and then loosely by DFT, which in a few left the potential's cell as it was.", "In our tests the cohesive energies of 22 transition metals missed by 0.4 eV per atom on average, and a compound carries its elements' errors in proportion.", "The formation energy is relative to fcc Ag, fcc Cu and F₂ molecules.", "Our list of phases has no other structure of this formula, so none was compared.", "r²SCAN can choose the wrong magnetic order, or give one to a crystal that really has none."], "caution": "Some of these results are doubtful; see the notes after them.", "values": {"formation_energy_eV_per_atom": -1.411, "energy_above_hull_meV_per_atom": 1, "cohesive_energy_eV_per_atom": 2.92, "band_gap_eV": 1.02, "gap_is_direct": false, "least_direct_gap_eV": 1.35, "density_g_per_cm3": 4.75, "volume_Å3_per_atom": 12.48, "magnetic_order": "ferrimagnetic", "kind_of_order_is_decided_in_this_method": true, "net_moment_μB_per_formula_unit": 0.0, "dimensions_of_bonding": 3, "is_polar": false, "nearest_neighbours_Å": {"Cu–F": 1.88, "Ag–F": 2.06}, "neighbours": {"Ag": "6 F at 2.06 Å [AgF₆ octahedron]", "Cu": "6 F at 1.88 Å [CuF₆ octahedron]", "F": "1 Cu at 1.88 Å and 1 Ag at 2.06 Å (Cu–F–Ag 140°)"}, "shortest_distances_of_other_pairs_Å": {"Ag–Cu": 3.69}, "lowest_mixture_of_other_formulas": [{"formula": "AgF3", "space_group": "R-3c", "share_of_atoms": 0.5, "formation_energy_eV_per_atom": -1.162, "structure_is_from": "our own calculations"}, {"formula": "CuF3", "space_group": "R-3c", "share_of_atoms": 0.5, "formation_energy_eV_per_atom": -1.662, "structure_is_from": "our own calculations"}], "energy_above_that_mixture_meV_per_atom": 1}, "structure": {"cell": {"a": 5.027, "c": 13.683}, "sites": [["Ag", "3a", 0, 0, 0], ["Cu", "3b", 0, 0, 0.5], ["F", "18f", 0.018, 0.3742, 0.246]], "relaxed_in": "r²SCAN", "before_relaxation": {"source": "a calculated one from the Alexandria database", "space_group": "R-3", "cell": {"a": 5.235, "c": 13.874}, "sites": [["Ag", "3a", 0, 0, 0], ["Cu", "3b", 0, 0, 0.5], ["F", "18f", 0.017, 0.3941, 0.2459]]}}, "notes_on_the_results": {"notes": ["DFT reaches this structure both by itself and after a learned potential has taken the relaxation's first steps. No distortion of lower symmetry was looked for, except any that an order of spins or orbitals brings, so the crystal may be unstable against one.", "Through its 6 F, Ag shares corners with 6 Cu. Through its 6 F, Cu shares corners with 6 Ag.", "The band gap runs from the top of the valence bands at the zone-boundary point k = (0.5, 0, 0.5) in the spin of the positive moments to the bottom of the conduction bands at a point near k = (0.11, 0.22, 0.91) in the other. The least direct gap within one spin lies at the zone-boundary point k = (0.5, 0, 0.5). Here k is in the reciprocal axes of the conventional cell.", "Without a U, the gap in r²SCAN of a compound with moments on an open d shell can be several times too narrow."]}, "run_times": {"relaxation_and_ground_state": ["The learned potential PET-MAD, first guess at the structure, which DFT may not use (8 atoms): 11 s on 4 vCPUs (AMD EPYC).", "r²SCAN single point, 2 runs (8 atoms, 98 k-points, spin-polarised): 18 to 25 s each on 4 vCPUs (AMD EPYC).", "r²SCAN single point (32 atoms, 16 k-points, spin-polarised, light settings): 22 s on 16 vCPUs (AMD EPYC).", "r²SCAN relaxation, 2 runs (8 atoms, spin-polarised, 7 steps): 9 s (5×5×5 k-mesh) and 17 s (196 k-points) on 16 vCPUs (AMD EPYC).", "r²SCAN single point, 8 runs: from 6 s (8 atoms, 4×4×4 k-mesh, light settings) to 20 s (8 atoms, 432 k-points, spin-polarised) on 4 vCPUs (AMD EPYC), summing to 86 s.", "r²SCAN single point (32 atoms, 16 k-points, spin-polarised, light settings): 9 s on 16 vCPUs (AMD EPYC).", "r²SCAN single point with band energies (8 atoms, 432 k-points, bands at 93 k-points, spin-polarised): 6 s on 16 vCPUs (AMD EPYC).", "r²SCAN single point with band energies, 2 runs (8 atoms, 432 k-points, spin-polarised): 14 s (bands at 26 k-points) and 16 s (bands at 15 k-points) on 4 vCPUs (AMD EPYC).", "Together these used 28 vCPU-minutes."]}}